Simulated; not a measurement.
{"formula": "CaI2·2H2O", "space_group": "C2/m", "property": "lattice thermal conductivity", "of": {"temperature_K": 600}, "method": {"name": "the phonons' Boltzmann equation with three-phonon, four-phonon and isotope scattering, and wave-like tunnelling between branches, on forces from r²SCAN+rVV10", "program": "The DFT code, phono3py 4.13 and FourPhonon 1.3, with our own scripts for the force constants", "known_error": "In our tests near 300 K, some in PBEsol, crystals that were too anharmonic for this method or had imaginary modes came out at 0.3 to 4 times the measured value."}, "notes": ["The crystal is taken as perfectly ordered, and any mixing of its elements on one kind of site, as in a solid solution, would usually lower the conductivity, and greatly if their masses differ widely.", "Wavevectors q are in the reciprocal axes of the conventional cell.", "The values leave out spin–orbit coupling.", "The remaining notes are on the crystal's structure and ground state.", "The gap in r²SCAN+rVV10 is typically 20 to 30% too narrow, by our tests.", "With spin–orbit coupling a gap in r²SCAN+rVV10 is usually too narrow, so it needn't be nearer the real one than the gap without."], "caution": "Some of these results are doubtful; see the notes after them.", "structure": {"cell": {"a": 8.577, "b": 9.366, "c": 4.432, "beta": 97.47}, "sites": [["Ca", "2a", 0, 0, 0], ["O", "4g", 0, 0.2458, 0], ["H", "8j", 0.0679, 0.3085, 0.1341], ["I", "4i", 0.2598, 0, 0.5565]], "relaxed_in": "r²SCAN+rVV10", "starting_structure": "a calculated one, made by putting other elements into a structure from the Materials Project or the Crystallography Open Database and relaxing it with the learned potential PET-OMat"}, "values": {"conductivity_W_per_m_K": null}, "ground_state": {"method": "r²SCAN+rVV10", "program": "dft", "energy_above_hull_meV_per_atom": 3, "magnetic_order": "none"}, "notes_on_the_results": {"notes": ["The conductivity isn't settled, since in displacements as large as thermal motion's at 600 K the cubic forces are 35.5% of the harmonic ones, and we trust force constants of the lattice at rest only up to 30%. The fitted force constants give no imaginary phonon.", "Its phonons' widths are on average 78.2% of their frequencies, counting none as over 100%, where we trust this perturbation theory only up to 8%. Without four-phonon scattering, whose calculated rates are unsure once they are so high, the mean width would be 8.8%. Much of the heat would pass by tunnelling between modes, which this method overestimates in a crystal of weakly bound layers, chains or molecules. The solution itself came to 1.63 W/(m K), as a mean over directions. That and the figures below may be far off, and count as no values. In our tests, crystals that were too anharmonic mostly came out at 0.4 to 0.9 times their measured conductivities, but CuI at 4 times. The force constants were fitted to the forces in 158 randomly displaced supercells, with Born charges found by perturbation theory with r²SCAN.", "By direction, the solution came to 1.32 W/(m K) along a, 1.83 along b and 1.40 along c, and its principal values are 0.15, 1.83 and 2.93. The lowest lies 40° from a. The lowest isn't settled, since much of it is tunnelling between modes, which this method overestimates across weakly bound layers or chains. The middle principal value, 1.83, may be too high, since 98% of it is tunnelling between modes, which this method overestimates across weakly bound chains or molecules.", "The heat capacity is 1.64 MJ/(m³ K). In displacements as large as classical thermal motion's, the cubic forces are 35% of the harmonic ones. The strongest bonds set that figure, which says little of a loosely held atom. Over all the modes, most of which carry little heat, the phonons' widths are on average 78.2% of their frequencies, and would be 8.8% without four-phonon scattering. Four-phonon collisions make 81% of the scattering of those that carry the heat.", "Half of the heat is carried by phonons below 31 cm⁻¹, and nine tenths below 88, in a spectrum that reaches 3645 and whose widest gap runs from 1631 to 3548. Half is carried by free paths of over 0.84 nm, in modes that hold 0.90% of the heat capacity. Half is carried by phonons that are faster than 1.4 km/s, and half by those that live longer than 0.52 ps. These medians follow whichever modes still carry the heat, so more scattering can raise them.", "By frequency, in steps of 20 cm⁻¹ from zero, the shares of the heat are 31, 33, 19, 5, 4, 2, 0, 0 and 4%, with 2% above 180. By branch, counted from the lowest at each wavevector, the first 6 carry 21, 13, 24, 26, 3 and 2%, and the other 21 together 11%.", "These are the 8 modes with the largest shares of the heat on this mesh of 1,274 wavevectors, each with its number of equivalent wavevectors, its frequency, speed and lifetime, and their joint share: branch 3 at q = (1/7, 0, 0), ×2, 17 cm⁻¹, 3.1 km/s, 2.4 ps, 3.0%; branch 1 at q = (0, 0, 1/13), ×2, 7 cm⁻¹, 1.4 km/s, 11 ps, 2.8%; branch 3 at q = (1/7, 1/7, 0), ×4, 22 cm⁻¹, 3.0 km/s, 1.3 ps, 2.6%; branch 3 at q = (0, 0, 1/13), ×2, 19 cm⁻¹, 3.3 km/s, 1.7 ps, 2.5%; branch 4 at q = (0, 2/7, 0), ×2, 30 cm⁻¹, 2.7 km/s, 3.2 ps, 2.1%; branch 1 at q = (1/7, 0, 0), ×2, 8 cm⁻¹, 1.5 km/s, 6.7 ps, 1.9%; branch 3 at q = (1/7, 1/7, −1/13), ×4, 20 cm⁻¹, 2.2 km/s, 1.9 ps, 1.9%; branch 3 at q = (0, 1/7, 1/13), ×4, 23 cm⁻¹, 3.2 km/s, 0.81 ps, 1.8%. The modes nearest Γ also stand for the longer waves that the mesh misses, so their shares, and those of the lowest frequencies, depend on the mesh. The four-phonon rates are sampled at random, so the lifetime and share of a mode that is scattered mostly that way can be far off.", "It would be 29% higher without four-phonon scattering, the same with one isotope of each element, and the same by relaxation times, which treat every collision as resisting the flow. Tunnelling between modes gives 97% of it, or 1.6 W/(m K), which is left out of the shares of the heat above. In grains of 100 nm, whose walls scatter every phonon, it is 1.63 W/(m K), or 100% as much. That includes 1.6 W/(m K) of tunnelling, which was calculated again with the walls' scattering added to the modes' widths. Of the heat in those grains, tunnelling aside, half is carried below 32 cm⁻¹ and nine tenths below 90, and the lowest three branches carry 58%. Tunnelling isn't calculated again for the mean values without four-phonon scattering and with one isotope of each element, but is held at 1.6 W/(m K).", "By the fitted force constants, the lowest optical mode at Γ is 25 cm⁻¹, moving the atoms mostly along b, with 82% of its kinetic energy on I and 16% on O; and the lowest mode of the waves that double the cell, at q = (1/2, 1/2, 0), is 19 cm⁻¹, with 79% of its kinetic energy on I and 13% on Ca. Under 40 cm⁻¹ the fit can be off by tens of cm⁻¹, and can hide a weak instability. A mode can be low because its atoms are heavy, so these shares needn't show which atom is held most loosely.", "At 600 K its phonons are strongly damped. Heat then also shifts their frequencies, which is left out, and can change the value by a third or more. The widths and the four-phonon share may be too high, and the conductivity too low, since the crystal has stiff bonds, with phonons up to 3645 cm⁻¹, and where such bonds swing, as in a molecular ion, this method can overstate four-phonon scattering. Hydrogen's zero-point motion is large, and its effect on the force constants is left out. In our test, r²SCAN gave LiH 1.5 times its measured conductivity, and NaH 3 times a pressed pellet's.", "A separate calculation of its harmonic spectrum, by frozen waves, found no imaginary mode at its own wavevectors."]}, "run_times": {"this_property": ["Drawing of randomly displaced supercells: 2 s on 4 vCPUs (AMD EPYC).", "r²SCAN+rVV10 single point, 94 runs: from 9 s (27 atoms, 4 k-points) to 36 s (45 atoms, 4 k-points) on 4 vCPUs (Intel Xeon), summing to 28 min.", "r²SCAN+rVV10 single point, 68 runs: from 4 s (45 atoms, 6 k-points) to 18 s (45 atoms, 2×2×2 k-mesh) on 16 vCPUs, summing to 12 min.", "r²SCAN DFPT permittivity and Born charges with their ground state (9 atoms, 54 k-points, further k-points of its own for the field's response): 11 s on 16 vCPUs (Intel Xeon).", "phono3py and FourPhonon, phonon Boltzmann transport with three-phonon scattering and randomly sampled four-phonon processes, after a fit of force constants to given forces (9 atoms, 1,274 three-phonon q-points): 6.1 min on 16 vCPUs (AMD EPYC).", "Together these used 6.8 vCPU-hours."]}}